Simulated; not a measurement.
{"material": "amorphous Ta₉₄Te₆ oxide", "family": "optical oxide films and glasses", "design": {"base": "Ta", "second": "Te", "second_percent": 6, "third": null, "third_percent": 0, "fourth": null, "fourth_percent": 0}, "nominal_atomic_percent": {"O": 71.18, "Ta": 27.09, "Te": 1.73}, "method": "One cell of this glass, which learned potentials quenched from the melt and DFT then relaxed. One cell's values scatter about the glass's. Springs kept the hot anions from pairing. So fast a quench leaves more disorder than a real glass has, and the composition may really crystallise or unmix. VASP then calculated the cells in r²SCAN+rVV10 at one k-point, without spin. A cell counts as relaxed if no force is over 0.15 eV/Å. A learned potential proposes how the ions follow a strain or a field, and directions in which it slides are pinned. That can leave one cell's modulus a fifth too high. The moduli are Voigt's averages, an upper bound. Neighbours are counted within 1.32 times the cation's usual distance to its three nearest anions, and their means are over the cations. The mean bond length averages each kind of bond's median. The formation energy is from the elements' crystals and molecules, whose runs had their own cutoff and k-meshes, with no correction. The electrons' responses are plain r²SCAN's. The spectrum is of independent electrons on a finer mesh, with the empty bands raised by HSE06's shift. Tauc's line is fitted where α is 30,000 to 200,000 per cm, and no gap is given where it ends well below the cells' lowest transitions. The index is at 633 nm, from ε∞ in a finite field, with that spectrum's dispersion.", "check_against_measurements": {"summary": "Against measurements on dense films and bulk glasses of oxides and oxynitrides, this method's mean error, and its root-mean-square error in a change, were: density 1% low and 5% (45 cases); Young's modulus 18% low and 21% (29 cases); index 1% high and 3% (34 cases); dielectric constant κ 3% low and 37% (76 cases); Tauc gap 13% low and 23% (31 cases, and 1 with no value). Over amorphous materials of all sorts, they were 1% high and 2% for 50 bond lengths, and 1% high and 13% for 53 coordination numbers. No formation energy or thermal conductivity was compared.", "properties": {"density": {"bar": "met", "least_change_taken_as_resolved": "12%"}, "Young's modulus": {"bar": "missed, with an error in a change of 21% (23% among films), against a bar of 11% and 64% for predicting no change", "least_change_taken_as_resolved": "26%"}, "refractive index": {"bar": "missed, with an error in a change of 4.1% among films, against a bar of 3.5% and 19% for predicting no change", "least_change_taken_as_resolved": "7%"}, "dielectric constant κ": {"bar": "missed, with an error in a change of 37% (45% among films), against a bar of 15% and 90% for predicting no change", "least_change_taken_as_resolved": "57%"}, "Tauc gap": {"bar": "missed, with an error in a change of 23%, against a bar of 9% and 39% for predicting no change", "least_change_taken_as_resolved": "26%"}, "mean bond length": {"bar": "missed, with an error in a change of 2.7% among films, against a bar of 2% and 22% for predicting no change", "least_change_taken_as_resolved": "4%"}, "mean coordination number": {"bar": "missed, with an error in a change of 13% (15% among films), against a bar of 10% and 69% for predicting no change", "least_change_taken_as_resolved": "17%"}}}, "atoms_in_the_cell": {"O": 69, "Ta": 26, "Te": 2}, "density_g_per_cm3": 7.294, "youngs_modulus_gpa": 58.265, "mean_coordination": 5.464, "mean_bond_length_angstrom": 1.949, "formation_energy_ev_per_atom": -2.882, "static_dielectric_constant": 20.03, "refractive_index": 2.098, "tauc_gap_ev": 4.522, "bulk_modulus_gpa": 52.482, "shear_modulus_gpa": 22.155, "electronic_dielectric_constant": 4.215, "hse06_gap_between_levels_at_gamma_ev": 4.536, "failures": [], "structure_from_the_learned_potential": {"cubic_cell_side_angstrom": 11.26, "positions_angstrom": {"O": [[0.933, 2.242, 3.426], [7.956, 7.514, 6.327], [3.758, 8.277, 9.605], [2.66, 4.038, 6.6], [9.379, 7.813, 11.081], [10.148, 0.641, 4.269], [7.846, 5.463, 7.957], [5.147, 11.077, 7.116], [8.797, 9.714, 8.188], [7.175, 7.792, 2.9], [1.233, 7.48, 3.714], [5.813, 1.214, 0.441], [9.787, 9.25, 2.551], [3.251, 3.719, 1.424], [5.202, 5.99, 7.951], [8.81, 2.298, 2.785], [10.014, 10.187, 10.463], [10.692, 1.851, 10.119], [1.652, 5.673, 1.876], [6.366, 10.063, 9.468], [3.373, 2.86, 4.039], [0.893, 9.99, 4.16], [7.634, 10.787, 5.535], [1.188, 2.242, 0.474], [5.113, 9.806, 1.826], [7.879, 0.246, 10.713], [0.405, 7.794, 6.213], [2.246, 4.659, 10.168], [11.046, 0.074, 7.275], [5.55, 2.292, 2.66], [7.762, 3.127, 0.772], [3.231, 6.85, 5.492], [9.75, 0.509, 1.343], [9.771, 9.42, 5.543], [10.058, 5.702, 6.299], [7.43, 7.79, 9.398], [8.696, 2.825, 5.512], [1.853, 2.059, 8.833], [2.717, 10.148, 7.69], [5.959, 1.894, 5.317], [1.204, 11.02, 9.768], [8.203, 1.027, 7.469], [7.104, 4.253, 3.64], [4.547, 0.191, 3.992], [9.003, 3.267, 8.292], [2.141, 1.297, 6.272], [7.088, 0.179, 2.461], [0.024, 2.914, 5.754], [4.134, 6.141, 0.111], [10.102, 4.361, 3.185], [4.772, 4.949, 3.039], [6.357, 2.195, 8.925], [2.6, 6.285, 8.101], [1.292, 7.253, 10.596], [0.143, 4.132, 8.423], [5.476, 8.503, 7.474], [5.104, 4.559, 5.719], [9.8, 6.964, 3.888], [1.221, 4.777, 4.38], [3.993, 7.366, 2.675], [5.428, 9.264, 4.714], [4.267, 0.08, 9.626], [0.773, 10.971, 1.504], [10.636, 6.802, 1.584], [10.909, 4.654, 11.023], [8.263, 5.908, 1.496], [7.666, 9.089, 0.734], [10.172, 6.466, 9.124], [3.273, 0.808, 1.666]], "Ta": [[2.236, 2.302, 2.005], [10.897, 10.674, 2.978], [3.781, 5.585, 6.69], [9.195, 10.783, 6.789], [0.899, 3.309, 9.918], [5.347, 3.439, 4.172], [11.175, 0.296, 11.024], [1.881, 2.917, 5.318], [4.443, 9.693, 8.514], [8.772, 7.811, 1.737], [5.45, 8.485, 3.058], [6.021, 0.684, 9.94], [5.07, 0.498, 2.235], [6.802, 7.073, 7.831], [10.049, 2.559, 4.352], [9.728, 7.533, 5.626], [8.297, 4.19, 2.256], [8.229, 9.445, 10.206], [10.854, 6.488, 10.93], [2.886, 6.538, 9.903], [3.562, 5.624, 1.82], [0.322, 5.868, 3.237], [8.001, 1.221, 1.247], [5.833, 11.201, 5.444], [1.532, 0.385, 7.927], [9.756, 5.025, 7.987]], "Te": [[7.461, 2.767, 7.311], [1.837, 8.483, 5.187]]}}, "structure_relaxed_by_dft": {"cubic_cell_side_angstrom": 11.135, "positions_angstrom": {"O": [[0.812, 1.967, 3.401], [7.728, 7.346, 6.358], [3.741, 8.264, 9.578], [2.573, 3.961, 6.52], [9.292, 7.721, 10.935], [10.103, 0.33, 4.229], [7.579, 5.227, 7.958], [4.932, 10.959, 6.997], [8.702, 9.79, 8.155], [7.113, 7.837, 2.968], [1.174, 7.375, 3.774], [5.988, 1.298, 0.344], [9.907, 9.106, 2.399], [3.062, 3.718, 1.445], [4.811, 5.923, 8.231], [8.569, 2.232, 3.021], [10.036, 10.028, 10.425], [10.63, 1.808, 9.85], [1.607, 5.792, 1.722], [6.338, 9.955, 9.376], [3.301, 2.789, 3.915], [1.105, 9.835, 4.105], [7.411, 10.722, 5.466], [1.133, 2.253, 0.419], [5.056, 9.765, 1.743], [7.956, 0.255, 10.576], [0.256, 7.64, 6.189], [2.374, 4.573, 9.856], [10.863, 0.121, 7.188], [5.658, 2.375, 2.621], [7.976, 3.123, 0.824], [3.208, 6.723, 5.325], [9.818, 0.602, 1.391], [9.487, 9.327, 5.645], [9.733, 5.543, 6.199], [7.36, 7.674, 9.291], [8.856, 1.745, 5.874], [1.929, 2.039, 8.646], [2.662, 10.0, 7.621], [5.756, 1.932, 5.3], [1.327, 10.9, 9.667], [7.496, 0.866, 7.851], [7.11, 4.252, 3.881], [4.446, 0.304, 3.789], [8.875, 3.103, 8.275], [2.048, 1.242, 6.101], [7.08, 0.156, 2.408], [11.079, 3.069, 5.599], [4.177, 6.031, 0.063], [10.016, 4.293, 3.126], [4.739, 4.935, 2.984], [6.107, 2.6, 8.936], [2.348, 6.389, 7.839], [1.403, 7.105, 10.376], [0.133, 4.076, 8.223], [5.341, 8.349, 7.414], [5.104, 4.627, 5.758], [9.62, 6.915, 3.835], [1.326, 4.641, 4.109], [3.892, 7.339, 2.586], [5.162, 9.222, 4.644], [4.373, 0.233, 9.501], [1.036, 10.932, 1.429], [10.449, 6.629, 1.52], [10.882, 4.603, 10.806], [8.024, 5.868, 1.57], [7.591, 9.019, 0.745], [10.022, 6.396, 8.96], [3.396, 0.95, 1.357]], "Ta": [[2.188, 2.204, 1.97], [11.03, 10.497, 2.859], [3.636, 5.512, 6.637], [8.969, 10.879, 6.676], [0.962, 3.287, 9.718], [5.307, 3.49, 4.142], [0.027, 0.341, 10.867], [1.806, 2.882, 5.177], [4.428, 9.652, 8.48], [8.661, 7.744, 1.735], [5.341, 8.447, 2.992], [6.166, 0.793, 9.656], [5.127, 0.587, 2.073], [6.596, 6.901, 7.851], [9.919, 2.181, 4.381], [9.497, 7.439, 5.605], [8.24, 4.201, 2.384], [8.244, 9.348, 10.068], [10.823, 6.445, 10.734], [3.048, 6.439, 9.585], [3.512, 5.61, 1.735], [0.31, 5.822, 3.128], [8.025, 1.22, 1.218], [5.613, 11.118, 5.329], [1.502, 0.37, 7.791], [9.574, 4.9, 7.918]], "Te": [[7.251, 2.742, 7.387], [1.791, 8.307, 5.282]]}}, "run_times": ["melt and quench on the learned potential PET-MAD-S 1.6 (with VASP's single points, to correct its pressure), 6 runs (97 to 101 atoms): 4,918 to 5,365 s each on 4 vCPUs (Intel Xeon).", "r²SCAN+rVV10 relaxation in VASP, 6 runs (97 to 101 atoms): 374 to 3,073 s each on 16 vCPUs (AMD EPYC, Intel Xeon).", "r²SCAN response to a field in VASP, 4 runs (97 to 101 atoms): 1,515 to 3,553 s each on 16 vCPUs (AMD EPYC, Intel Xeon).", "r²SCAN response to a field in VASP (again, by damped steps, as the Born charges had missed their sum rule) (97 atoms): 3,094 s on 16 vCPUs (AMD EPYC).", "r²SCAN+rVV10 force constants in VASP, 4 runs (97 to 101 atoms): 616 to 845 s each on 16 vCPUs (AMD EPYC, Intel Xeon).", "r²SCAN+rVV10 elastic constants in VASP, 6 runs (97 to 101 atoms): 1,151 to 1,505 s each on 16 vCPUs (AMD EPYC).", "HSE06 levels in VASP, 4 runs (97 to 101 atoms): 242 to 378 s each on 16 vCPUs (AMD EPYC, Intel Xeon).", "r²SCAN optical spectrum in VASP, 4 runs (97 to 101 atoms): 435 to 1,385 s each on 16 vCPUs (AMD EPYC, Intel Xeon)."]}